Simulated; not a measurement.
{"formula": "Mn5Ge3", "space_group": "I4/mcm", "property": "altermagnetism and spin splitting", "method": {"name": "r²SCAN", "program": "dft", "known_error": "Its classing of a given order agreed with a second analysis for all 137 antiferromagnets in our tests, so it is as sure as the calculated order and structure."}, "notes": ["In the calculated order, spins are parallel out to 3.01 Å, and opposed in all of the Mn2–Mn2 pairs at 3.22 Å and in all at 3.28 Å. An element's sites are numbered as they come in the structure. The real crystal's pattern can be another.", "The remaining notes are on the crystal's structure and ground state.", "r²SCAN can give a metal moments that are too large, or that the real one lacks, and can choose the wrong order.", "r²SCAN's large moments on Mn made several metals' volumes over 5% too large in our tests."], "caution": "The crystal's structure or ground state is in some doubt; see the notes after the results.", "structure": {"cell": {"a": 9.571, "c": 5.131}, "sites": [["Mn", "4b", 0, 0.5, 0.25], ["Mn", "16k", 0.0753, 0.2258, 0], ["Ge", "4a", 0, 0, 0.25], ["Ge", "8h", 0.1628, 0.6628, 0]], "relaxed_in": "r²SCAN", "starting_structure": "a guess, made by putting other elements into another crystal's structure, and relaxing or resizing it with learned potentials"}, "values": {"is_altermagnet": false, "largest_spin_moment_within_a_sphere_μB": 3.52, "best_other_order_less_best_altermagnet_meV_per_magnetic_atom": -41}, "measured": ["Measured on Mn5Ge3 (hexagonal D8_8 Mn5Si3-type, P63/mcm): ordered moment 2.6 μB (for Mn, magnetometry).", "Measured on Mn5Ge3 (hexagonal D8_8 (Mn5Si3 type), P63/mcm): ordered moment 2.82 μB (single crystal, for Mn, 2 K, isothermal dc magnetization)."], "ground_state": {"method": "r²SCAN", "program": "dft", "energy_above_hull_meV_per_atom": 22, "magnetic_order": "antiferromagnetic"}, "notes_on_the_results": {"notes": ["It isn't an altermagnet, since a translation takes one spin's atoms to the other's, which makes the two spins' bands the same at every k-point. Of the orders that were searched, the best altermagnet lies 41 meV per Mn higher. That compares the best order of each sort on the structure and k-points of the search's rougher runs, and so leaves out what each gains by relaxing.", "The remaining notes are on the crystal's structure and ground state.", "The crystal lies 22 meV per atom above another structure of this formula, one from the Materials Project in space group P6_3/mcm.", "Against the structure on which the magnetic orders were first compared, the lowest one's relaxation strains the crystal by up to 2.5% and shifts atoms by up to 0.04 Å."]}}